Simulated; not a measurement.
{"formula": "GdSb2O4I", "space_group": "P4/mmm", "property": "Bader charges", "method": {"name": "r²SCAN, with Bader's analysis of the density", "program": "our DFT code", "known_error": "In our tests on over 100 crystals, our DFT code's and VASP's mean charges of an element differed by 0.01 e in the median, and by about 0.3 e at most, in perchlorates, where our DFT code's match a calculation with all the electrons."}, "notes": ["A Bader charge is not an oxidation state: in a salt it's usually smaller, and in an alloy it also counts how the atoms share the space.", "Our own script averages the atoms' charges, and gives any maximum of the density on a bond between two like atoms of a non-metal or metalloid to those atoms.", "The values leave out spin–orbit coupling.", "The remaining notes are on the crystal's structure and ground state.", "With spin–orbit coupling a gap in r²SCAN is usually too narrow, so it needn't be nearer the real one than the gap without.", "r²SCAN can choose the wrong magnetic order, or give one to a crystal that really has none."], "values": {"mean_charges_e": {"Gd": 2.2, "Sb": 1.87, "O": -1.34, "I": -0.57}, "mean_basin_volumes_Å3": {"Gd": 13.8, "Sb": 18.5, "O": 13.2, "I": 37.6}}, "structure": {"cell": {"a": 3.844, "c": 9.55}, "sites": [["Gd", "1a", 0, 0, 0], ["Sb", "2h", 0.5, 0.5, 0.2561], ["O", "4i", 0, 0.5, 0.1498], ["I", "1b", 0, 0, 0.5]], "relaxed_in": "r²SCAN", "starting_structure": "a calculated one, made by putting other elements into a structure from the Materials Project or the Crystallography Open Database and relaxing it with the learned potential PET-OMat"}, "ground_state": {"method": "r²SCAN", "program": "our DFT code", "energy_above_hull_meV_per_atom": 26, "magnetic_order": "antiferromagnetic"}, "notes_on_the_results": {"notes": ["The remaining notes are on the crystal's structure and ground state.", "At its size, the gap in r²SCAN is typically 20 to 40% too narrow, by our tests, and can be under half the real one."]}, "run_times": {"this_property": ["Our DFT code, r²SCAN single point with Bader charges (16 atoms, 128 k-points, spin-polarised): 1.7 min on 4 vCPUs (Intel Xeon)."]}}